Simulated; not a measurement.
{"formula": "Y6ZnSb2", "space_group": "P-62m", "property": "plasma frequency and Fermi velocity", "method": {"name": "r²SCAN+rVV10", "program": "The DFT code and BoltzTraP2 26.3.1", "known_error": "In our tests on 28 metals, its plasma frequencies missed the measured ones by 13% in the median and were mostly too high, most of all in the magnets Fe and FeSn, at 1.7 and 2.6 times the measured."}, "notes": ["BoltzTraP2 interpolated the bands from 80 irreducible k-points. The sums over the Fermi surface are at 300 K, without spin–orbit coupling. The plasma frequency is Drude's, unscreened. All electrons are taken to have one mean free path λ, which isn't calculated. Correlations that make electrons heavier are left out.", "These are the figures of the magnetic order that is given, and can change much with that order.", "The remaining notes are on the crystal's structure and ground state.", "r²SCAN+rVV10 can give a metal moments that are too large, or that the real one lacks, and can choose the wrong order."], "structure": {"cell": {"a": 8.203, "c": 4.271}, "sites": [["Y", "3f", 0.4104, 0, 0], ["Y", "3g", 0.7572, 0, 0.5], ["Zn", "1a", 0, 0, 0], ["Sb", "2d", "1/3", "2/3", 0.5]], "relaxed_in": "r²SCAN+rVV10", "starting_structure": "a calculated one from the Alexandria database"}, "values": {"plasma_frequency_eV": 1.8, "rms_fermi_velocity_1e5_m_per_s": 3.09, "resistivity_times_mean_free_path_1e-16_ohm_m2": 50.5, "lowest_plasma_frequency_eV": 1.22, "highest_plasma_frequency_eV": 2.59, "resistivity_times_mean_free_path_along_best_axis_1e-16_ohm_m2": 24.8, "resistivity_times_mean_free_path_along_worst_axis_1e-16_ohm_m2": 105, "spin_polarisation_of_current_percent": 79}, "ground_state": {"method": "r²SCAN+rVV10", "program": "dft", "energy_above_hull_meV_per_atom": 0, "magnetic_order": "ferromagnetic"}, "notes_on_the_results": {"notes": ["The plasma frequency is 1.22 eV in the ab plane and 2.59 along c, with a root mean square of 1.80.", "The resistivity times λ is 105 × 10⁻¹⁶ Ω m² in the ab plane and 24.8 along c, with a harmonic mean of 50.5.", "The mean plasma frequency is 1.70 eV for the majority spin and 0.58 eV for the minority spin, which add in squares. In these sums the two spins have 0.25 and 0.10 states per eV and atom, with root-mean-square velocities of 3.47 and 1.85 × 10⁵ m/s. With one relaxation time, the current's spin polarisation is 79%, in favour of the majority spin."]}, "run_times": {"this_property": ["r²SCAN+rVV10 single point with band energies, 3 runs (9 atoms, 432 k-points, spin-polarised): from 22 s (bands at 80 k-points) to 52 s (bands at 320 k-points) on 16 vCPUs (AMD EPYC), summing to 98 s.", "BoltzTraP2, band interpolation and Boltzmann transport, 2 runs (9 atoms): 4 s (12 bands, 42 irreducible k-points) and 4 s (11 bands, 80 irreducible k-points) on 4 vCPUs (Intel Xeon).", "Together these used 27 vCPU-minutes."]}}